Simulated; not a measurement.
{"material": "amorphous In₇₁Sn₁₈Mg₆Ga₅ oxide", "family": "amorphous oxide semiconductors", "design": {"base": "In", "second": "Mg", "second_percent": 6, "third": "Sn", "third_percent": 18, "fourth": "Ga", "fourth_percent": 5}, "nominal_atomic_percent": {"Ga": 1.95, "In": 27.73, "Mg": 2.34, "O": 60.94, "Sn": 7.03}, "method": "One cell of this glass, which learned potentials quenched from the melt and DFT then relaxed. One cell's values scatter about the glass's. Springs kept the hot anions from pairing. So fast a quench leaves more disorder than a real glass has, and the composition may really crystallise or unmix. VASP then calculated the cells in r²SCAN+rVV10 at one k-point, without spin. A cell counts as relaxed if no force is over 0.15 eV/Å. A learned potential proposes how the ions follow a strain or a field, and directions in which it slides are pinned. That can leave one cell's modulus a fifth too high. The moduli are Voigt's averages, an upper bound. Neighbours are counted within 1.32 times the cation's usual distance to its three nearest anions, and their means are over the cations. The mean bond length averages each kind of bond's median. The formation energy is from the elements' crystals and molecules, whose runs had their own cutoff and k-meshes, with no correction. The electrons' responses are plain r²SCAN's. The spectrum is of independent electrons on a finer mesh, with the empty bands raised by HSE06's shift. Tauc's line is fitted where α is 30,000 to 200,000 per cm, and no gap is given where it ends well below the cells' lowest transitions. The index is at 633 nm, from ε∞ in a finite field, with that spectrum's dispersion.", "check_against_measurements": {"summary": "Against measurements on dense films and bulk glasses of oxides and oxynitrides, this method's mean error, and its root-mean-square error in a change, were: density 1% low and 5% (45 cases); Young's modulus 18% low and 21% (29 cases); index 1% high and 3% (34 cases); dielectric constant κ 3% low and 37% (76 cases); Tauc gap 13% low and 23% (31 cases, and 1 with no value). Over amorphous materials of all sorts, they were 1% high and 2% for 50 bond lengths, and 1% high and 13% for 53 coordination numbers. No formation energy or thermal conductivity was compared.", "properties": {"density": {"bar": "met", "least_change_taken_as_resolved": "12%"}, "Young's modulus": {"bar": "missed, with an error in a change of 21% (23% among films), against a bar of 11% and 64% for predicting no change", "least_change_taken_as_resolved": "26%"}, "refractive index": {"bar": "missed, with an error in a change of 4.1% among films, against a bar of 3.5% and 19% for predicting no change", "least_change_taken_as_resolved": "7%"}, "dielectric constant κ": {"bar": "missed, with an error in a change of 37% (45% among films), against a bar of 15% and 90% for predicting no change", "least_change_taken_as_resolved": "57%"}, "mean bond length": {"bar": "missed, with an error in a change of 2.7% among films, against a bar of 2% and 22% for predicting no change", "least_change_taken_as_resolved": "4%"}, "mean coordination number": {"bar": "missed, with an error in a change of 13% (15% among films), against a bar of 10% and 69% for predicting no change", "least_change_taken_as_resolved": "17%"}}}, "atoms_in_the_cell": {"Ga": 2, "In": 28, "Mg": 3, "O": 62, "Sn": 7}, "density_g_per_cm3": 6.508, "youngs_modulus_gpa": 113.039, "mean_coordination": 5.575, "mean_bond_length_angstrom": 2.124, "formation_energy_ev_per_atom": -1.853, "bulk_modulus_gpa": 104.326, "shear_modulus_gpa": 42.837, "failures": [], "structure_from_the_learned_potential": {"cubic_cell_side_angstrom": 11.043, "positions_angstrom": {"Ga": [[5.343, 3.481, 0.622], [2.56, 8.904, 4.153]], "In": [[7.164, 2.083, 3.992], [9.45, 9.809, 3.195], [3.605, 6.864, 9.717], [0.41, 6.974, 9.622], [9.464, 2.201, 8.903], [10.498, 10.327, 8.947], [3.397, 9.086, 1.074], [4.397, 3.51, 8.622], [6.545, 9.218, 0.388], [5.302, 0.842, 2.01], [9.214, 5.69, 6.95], [9.257, 7.545, 0.746], [5.474, 5.167, 4.828], [10.98, 4.005, 0.621], [7.523, 8.434, 8.178], [1.313, 3.971, 8.39], [2.636, 6.166, 6.159], [0.59, 6.763, 3.091], [5.87, 0.631, 9.416], [0.736, 0.217, 5.967], [2.818, 3.9, 2.412], [8.054, 4.24, 1.971], [10.826, 8.286, 6.268], [2.619, 9.833, 8.852], [6.085, 9.573, 4.15], [2.285, 3.105, 5.428], [9.884, 2.932, 5.387], [4.319, 0.479, 6.025]], "Mg": [[5.689, 6.242, 1.273], [0.473, 9.802, 0.667], [8.767, 10.907, 6.531]], "O": [[3.929, 2.115, 1.153], [8.582, 3.735, 3.973], [9.15, 6.066, 2.379], [1.913, 5.575, 9.619], [6.577, 9.238, 6.283], [10.327, 0.892, 7.424], [0.173, 1.682, 4.467], [3.073, 7.624, 7.737], [2.2, 8.375, 10.385], [6.336, 4.359, 8.008], [6.86, 4.701, 0.296], [0.53, 3.869, 6.33], [2.19, 10.82, 1.426], [9.978, 6.725, 4.998], [10.058, 10.008, 5.19], [4.768, 7.764, 0.31], [2.551, 7.938, 2.615], [0.005, 6.604, 7.568], [9.537, 0.612, 10.269], [6.5, 5.826, 3.091], [6.728, 0.48, 0.471], [8.517, 9.574, 1.147], [3.231, 4.766, 4.471], [7.426, 6.014, 5.776], [2.482, 1.295, 6.43], [5.53, 0.592, 4.245], [0.954, 4.881, 2.357], [6.352, 2.775, 2.166], [10.761, 8.398, 2.176], [10.6, 0.129, 1.913], [10.489, 8.699, 10.317], [4.783, 5.226, 9.897], [5.235, 9.771, 2.134], [5.948, 3.253, 5.33], [8.362, 6.51, 8.681], [9.239, 2.782, 1.049], [4.282, 10.143, 7.662], [4.564, 6.833, 5.581], [4.105, 9.411, 5.065], [1.498, 7.57, 5.033], [1.626, 10.476, 4.162], [1.292, 2.385, 1.165], [6.749, 9.805, 9.46], [3.053, 4.348, 7.173], [2.617, 2.612, 9.402], [10.409, 5.948, 0.044], [8.133, 1.521, 5.735], [7.781, 8.515, 3.658], [8.069, 0.468, 2.959], [4.347, 4.807, 1.477], [7.265, 7.216, 0.077], [0.995, 9.677, 7.424], [10.755, 3.571, 9.594], [5.204, 1.741, 7.483], [1.218, 11.007, 9.981], [9.266, 9.266, 7.573], [5.724, 7.339, 8.427], [8.91, 3.641, 7.178], [7.65, 1.392, 8.368], [2.691, 2.157, 3.581], [5.504, 2.561, 10.095], [3.957, 10.887, 10.35]], "Sn": [[1.201, 0.983, 2.823], [6.981, 2.741, 7.021], [6.709, 5.729, 9.52], [4.81, 8.348, 6.865], [8.713, 0.733, 1.025], [2.548, 1.274, 10.905], [8.177, 6.59, 4.042]]}}, "structure_relaxed_by_dft": {"cubic_cell_side_angstrom": 11.024, "positions_angstrom": {"Ga": [[5.324, 3.481, 0.601], [2.571, 8.896, 4.157]], "In": [[7.137, 2.086, 3.979], [9.439, 9.784, 3.189], [3.586, 6.84, 9.722], [0.406, 6.963, 9.598], [9.43, 2.193, 8.888], [10.487, 10.311, 8.929], [3.395, 9.076, 1.075], [4.382, 3.503, 8.596], [6.533, 9.205, 0.385], [5.28, 0.838, 1.996], [9.213, 5.668, 6.931], [9.239, 7.524, 0.743], [5.45, 5.172, 4.82], [10.959, 3.997, 0.623], [7.536, 8.403, 8.173], [1.295, 3.958, 8.374], [2.626, 6.171, 6.175], [0.609, 6.753, 3.095], [5.846, 0.612, 9.381], [0.723, 0.224, 5.958], [2.824, 3.891, 2.413], [8.032, 4.23, 1.96], [10.811, 8.272, 6.247], [2.618, 9.801, 8.836], [6.093, 9.574, 4.142], [2.267, 3.108, 5.415], [9.851, 2.912, 5.383], [4.29, 0.488, 6.006]], "Mg": [[5.68, 6.24, 1.27], [0.474, 9.769, 0.671], [8.717, 10.867, 6.516]], "O": [[3.911, 2.122, 1.145], [8.562, 3.743, 3.969], [9.129, 6.044, 2.356], [1.903, 5.552, 9.609], [6.596, 9.25, 6.278], [10.294, 0.893, 7.404], [0.179, 1.7, 4.449], [3.078, 7.635, 7.752], [2.184, 8.356, 10.385], [6.33, 4.356, 7.99], [6.857, 4.685, 0.278], [0.511, 3.866, 6.322], [2.191, 10.804, 1.433], [9.988, 6.713, 4.96], [10.041, 9.996, 5.179], [4.759, 7.751, 0.303], [2.553, 7.927, 2.614], [0.027, 6.583, 7.541], [9.516, 0.604, 10.248], [6.478, 5.827, 3.088], [6.708, 0.477, 0.466], [8.502, 9.551, 1.147], [3.214, 4.774, 4.462], [7.425, 6.007, 5.772], [2.461, 1.307, 6.435], [5.507, 0.602, 4.23], [0.963, 4.876, 2.346], [6.335, 2.775, 2.151], [10.753, 8.375, 2.169], [10.582, 0.127, 1.912], [10.464, 8.681, 10.295], [4.771, 5.208, 9.877], [5.228, 9.742, 2.138], [5.936, 3.261, 5.315], [8.373, 6.481, 8.667], [9.22, 2.769, 1.048], [4.293, 10.149, 7.663], [4.554, 6.835, 5.589], [4.114, 9.406, 5.071], [1.509, 7.572, 5.04], [1.635, 10.472, 4.164], [1.279, 2.379, 1.162], [6.744, 9.776, 9.435], [3.044, 4.345, 7.157], [2.603, 2.595, 9.375], [10.384, 5.925, 0.027], [8.107, 1.512, 5.719], [7.775, 8.493, 3.671], [8.048, 0.464, 2.962], [4.336, 4.816, 1.473], [7.249, 7.199, 0.063], [1.002, 9.66, 7.409], [10.733, 3.545, 9.587], [5.18, 1.746, 7.455], [1.219, 10.98, 9.971], [9.269, 9.236, 7.557], [5.731, 7.318, 8.404], [8.888, 3.628, 7.176], [7.622, 1.371, 8.347], [2.7, 2.146, 3.582], [5.489, 2.543, 10.061], [3.957, 10.848, 10.352]], "Sn": [[1.2, 0.984, 2.817], [6.96, 2.735, 7.005], [6.7, 5.72, 9.497], [4.822, 8.351, 6.866], [8.693, 0.727, 1.024], [2.536, 1.27, 10.882], [8.173, 6.564, 4.03]]}}, "run_times": ["melt and quench on the learned potential PET-MAD-S 1.6 (with VASP's single points, to correct its pressure), 6 runs (100 to 102 atoms): 2,207 to 5,794 s each on 16 vCPUs (AMD EPYC, Intel Xeon).", "r²SCAN+rVV10 relaxation in VASP, 6 runs (100 to 102 atoms): 1,021 to 10,363 s each on 16 vCPUs (AMD EPYC, Intel Xeon).", "r²SCAN response to a field in VASP, 4 runs (100 to 102 atoms): 2,265 to 3,856 s each on 16 vCPUs (AMD EPYC, Intel Xeon).", "r²SCAN+rVV10 force constants in VASP, 4 runs (100 to 102 atoms): 1,787 to 2,551 s each on 16 vCPUs (AMD EPYC, Intel Xeon).", "r²SCAN+rVV10 elastic constants in VASP, 6 runs (100 to 102 atoms): 2,502 to 3,395 s each on 16 vCPUs (AMD EPYC, Intel Xeon).", "HSE06 levels in VASP, 4 runs (100 to 102 atoms): 318 to 416 s each on 16 vCPUs (AMD EPYC, Intel Xeon).", "r²SCAN optical spectrum in VASP, 4 runs (100 to 102 atoms): 1,777 to 2,842 s each on 16 vCPUs (AMD EPYC)."]}